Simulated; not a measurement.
{"material": "amorphous SiO₂/largely crystalline HfO₂ with an oxide layer of 75% U and 25% B", "family": "dipole layers between amorphous silica and largely crystalline hafnia", "design": {"dopant": "U", "codopant": "B", "share": 25}, "added_cations_1e14_per_cm2": {"B": 1.81, "U": 5.44}, "method": "Learned potentials made this structure. NEP89 quenched the two films, and PET-MAD relaxed them, and then, with every mass set to 25 u, melted the middle of the stack at 5000 K, held it at 3200 K for 4.5 ps, cooled it to 1400 K in 9 ps and then to 100 K, and relaxed it. r²SCAN at 500 eV (PAW, Γ point, dipole correction) then relaxed it for up to 12 steps, towards 0.12 eV/Å. Atoms tagged 0 stayed where the potentials put them, and those tagged 2 moved as one body. The undoped stacks' and crystalline oxides' values were calculated beforehand in the DFT code, with the same PAW files. A threshold shift is the vacuum step of a blank, which is the same stack with a layer of HfO₂, less this stack's.", "check_against_measurements": "This method missed its check: for six elements, differences between mean shifts were 0.32 V off, where 0.25 was allowed and predicting no change gives 0.44. That supports a large change's direction, and not its size. The other quantities are unchecked. No measured shift was compared for B. No measured shift was compared for U.", "limits": "There is no silicon channel, gate metal or fixed charge, and the layer was put at the interface by hand. The potentials have no explicit long-range electrostatics. PET-MAD's energies favour large dipoles more than r²SCAN's do, so it probably exaggerates differences between layers. The slab's free faces can set its gap. The melt's height is fixed by an assumed volume for each oxide, which the added thickness mostly repeats.", "note": "This is one small glass. Its step scatters from glass to glass by 0.6 to 1.2 V, depending on the layer, so only the mean of many is a prediction. A state's shares are as the DFT code divides it among the atoms, and another division would give other shares.", "zero_of_the_shifts": "The blank only adds HfO₂ to HfO₂, which should shift nothing, yet its vacuum step lies 0.26 ± 0.05 V from that of the stack with no layer, for an unknown cause. So the zero of these shifts is unsure by about that much, and those from the blank were mostly more negative than the measured ones.", "threshold_shift_of_all_cells_V": {"mean": -0.336, "standard_error": 0.064, "cells": 117, "mean_from_the_stack_with_no_layer": -0.076}, "r2SCAN": {"vacuum_step_hafnia_less_silica_eV": -0.563, "slab_gap_eV": 0.866, "highest_filled_state_shares": {"O": 0.94, "Si": 0.0, "Hf": 0.05, "B": 0.0, "U": 0.01}, "lowest_empty_state_shares": {"O": 0.1, "Si": 0.0, "Hf": 0.0, "B": 0.0, "U": 0.89}, "threshold_shift_V": -1.045, "largest_force_left_eV_per_angstrom": 0.121, "dopants": {"B": {"effective_coordination_number": 2.97, "oxygen_bond_angstrom": 1.375, "share_of_its_oxygens_on_Si": 0.33, "share_of_its_oxygens_on_Hf": 0.5}, "U": {"effective_coordination_number": 4.77, "oxygen_bond_angstrom": 2.025, "share_of_its_oxygens_on_Si": 0.15, "share_of_its_oxygens_on_Hf": 0.58}}, "Si_O_Si_bridges": 44, "oxygens_on_one_Si": 8, "O_O_bonds": 0}, "structure_from_the_learned_potentials": {"cell_angstrom": [10.5, 10.5, 30.0], "elements": "O O O Si O Si O Si O O O Si Si O Si O Si O O Si O O O Si Si O O O Si Si O Si O Si O Si O Si O Si O O Si O Si O O O O Si O O O O O O O O O O Si O Si O Si O O O O O Si O Hf Hf O Hf O O O O O O Hf O Hf Hf O Hf O Hf O O O O O Hf Hf Hf O O Hf O Hf O O O O Hf Hf O O O Hf O O O Hf O O Hf O O O Hf O O O O O O Hf O Hf O O O Hf O O Hf O O Hf O B O O O O O U O O O O U O O O O O O U O O U O U O B O O U", "tags": "11101001101000111110100100000011100101010110010010110101001111001000111022211212212212111122111211121212112121212212112221222121211121221212122111111111111111111111111111111", "positions_angstrom": [[2.36, 5.427, 9.696], [2.438, 2.851, 9.898], [4.284, 0.704, 9.811], [3.048, 6.274, 8.504], [6.014, 6.403, 10.202], [3.704, 4.766, 6.039], [3.866, 1.414, 7.549], [4.052, 0.395, 12.868], [1.854, 6.901, 11.814], [5.513, 8.206, 5.424], [7.519, 5.596, 12.252], [8.765, 9.824, 6.357], [5.03, 0.634, 8.366], [2.208, 0.648, 5.6], [2.83, 1.331, 10.288], [5.031, 9.866, 12.07], [5.683, 7.496, 9.041], [7.642, 10.39, 11.341], [8.665, 1.623, 9.811], [8.962, 6.721, 6.548], [5.021, 6.347, 12.664], [8.94, 5.704, 7.828], [10.147, 10.12, 5.512], [4.299, 5.252, 13.6], [7.987, 1.631, 8.343], [7.657, 6.452, 5.577], [0.04, 3.918, 8.985], [5.44, 9.821, 7.474], [5.764, 9.775, 5.867], [8.961, 4.293, 8.624], [5.017, 1.58, 13.333], [6.398, 9.381, 11.328], [1.615, 0.476, 9.744], [3.611, 1.467, 5.949], [2.461, 5.691, 5.436], [6.346, 6.582, 11.797], [8.666, 0.412, 7.546], [9.103, 0.402, 10.794], [1.766, 6.825, 7.682], [0.846, 9.674, 9.235], [6.324, 6.992, 7.621], [8.276, 4.338, 10.117], [6.099, 2.748, 13.408], [6.371, 1.542, 8.416], [6.106, 6.777, 6.016], [0.727, 5.501, 13.711], [8.414, 3.063, 7.694], [5.112, 5.533, 5.613], [1.478, 8.33, 9.937], [1.471, 6.856, 6.074], [6.087, 8.918, 9.766], [9.824, 9.782, 9.811], [4.819, 0.511, 5.272], [1.609, 0.577, 21.054], [8.879, 8.308, 6.953], [6.848, 3.05, 11.995], [3.632, 4.993, 7.659], [3.628, 3.132, 5.626], [4.774, 5.989, 17.737], [0.848, 4.408, 11.381], [1.643, 5.409, 12.361], [6.89, 8.059, 12.102], [1.202, 9.896, 6.019], [1.726, 8.403, 5.539], [8.054, 4.139, 11.731], [1.096, 9.805, 7.623], [4.09, 7.516, 8.702], [7.354, 10.024, 5.54], [9.169, 3.898, 12.876], [3.037, 4.695, 12.753], [1.394, 4.114, 9.886], [10.402, 6.494, 5.806], [4.107, 9.438, 24.294], [9.363, 9.434, 24.306], [5.253, 0.686, 24.728], [3.271, 9.478, 20.577], [1.541, 4.372, 21.079], [0.327, 2.434, 22.909], [1.028, 9.442, 15.103], [5.579, 5.937, 22.909], [5.249, 4.188, 24.723], [7.383, 7.711, 20.998], [4.103, 5.935, 24.293], [8.109, 2.434, 22.723], [4.538, 2.344, 17.79], [1.444, 0.686, 23.191], [6.831, 4.21, 21.157], [0.837, 0.105, 13.351], [9.461, 7.078, 14.981], [7.906, 5.802, 20.448], [0.33, 9.435, 22.911], [8.104, 5.937, 22.722], [0.997, 4.864, 16.328], [0.581, 2.794, 18.5], [3.205, 1.247, 16.55], [1.439, 7.684, 23.187], [4.002, 2.386, 20.806], [0.334, 4.499, 19.603], [7.289, 8.679, 16.181], [2.813, 0.69, 24.667], [0.556, 0.612, 19.414], [0.006, 7.68, 24.721], [3.17, 6.02, 20.668], [5.249, 7.686, 24.724], [7.31, 9.494, 18.805], [6.991, 0.665, 21.16], [8.067, 0.686, 24.684], [2.728, 9.854, 16.105], [4.104, 2.435, 24.296], [9.245, 1.077, 20.129], [2.852, 5.932, 22.704], [3.086, 10.308, 14.028], [1.44, 4.184, 23.189], [2.858, 9.446, 22.706], [7.18, 2.279, 14.542], [5.584, 9.438, 22.914], [7.646, 2.453, 20.407], [3.053, 2.066, 19.136], [2.81, 4.187, 24.662], [9.361, 2.431, 24.306], [0.324, 5.932, 22.906], [8.635, 0.571, 16.498], [8.064, 7.686, 24.679], [6.695, 4.186, 23.205], [0.006, 4.182, 24.724], [8.109, 2.666, 18.325], [2.857, 2.433, 22.705], [4.518, 9.802, 18.588], [2.81, 7.688, 24.656], [0.804, 0.575, 17.228], [8.168, 9.623, 20.612], [9.369, 9.972, 14.077], [9.358, 5.932, 24.305], [2.368, 7.698, 16.83], [8.063, 4.185, 24.679], [8.113, 9.443, 22.723], [0.692, 7.824, 19.191], [0.01, 0.683, 24.726], [4.356, 0.47, 21.14], [6.699, 0.687, 23.208], [5.971, 1.169, 16.941], [5.583, 2.436, 22.915], [6.694, 7.687, 23.206], [4.562, 9.112, 15.961], [1.501, 8.118, 11.312], [9.152, 3.995, 20.425], [6.905, 5.588, 18.724], [10.032, 8.34, 17.406], [1.214, 9.113, 12.169], [3.191, 3.822, 17.002], [2.832, 5.8, 16.824], [1.918, 9.462, 18.963], [4.208, 4.414, 20.61], [10.037, 9.257, 19.948], [1.604, 7.66, 21.016], [1.182, 2.465, 16.509], [10.093, 0.88, 11.957], [5.665, 2.34, 19.552], [4.199, 7.695, 20.533], [2.874, 1.07, 11.91], [1.233, 1.809, 14.661], [1.896, 5.956, 18.93], [9.467, 9.158, 15.786], [3.74, 5.928, 14.942], [5.328, 4.061, 13.943], [9.522, 5.108, 14.669], [9.73, 3.052, 15.886], [7.703, 2.394, 16.495], [5.885, 3.908, 17.284], [5.888, 5.157, 17.93], [9.785, 6.317, 19.589], [7.92, 4.799, 15.561], [5.936, 9.335, 17.408]]}, "structure_after_r2SCAN": {"cell_angstrom": [10.5, 10.5, 30.0], "elements": "O O O Si O Si O Si O O O Si Si O Si O Si O O Si O O O Si Si O O O Si Si O Si O Si O Si O Si O Si O O Si O Si O O O O Si O O O O O O O O O O Si O Si O Si O O O O O Si O Hf Hf O Hf O O O O O O Hf O Hf Hf O Hf O Hf O O O O O Hf Hf Hf O O Hf O Hf O O O O Hf Hf O O O Hf O O O Hf O O Hf O O O Hf O O O O O O Hf O Hf O O O Hf O O Hf O O Hf O B O O O O O U O O O O U O O O O O O U O O U O U O B O O U", "tags": "11101001101000111110100100000011100101010110010010110101001111001000111022211212212212111122111211121212112121212212112221222121211121221212122111111111111111111111111111111", "positions_angstrom": [[2.35, 5.409, 9.696], [2.435, 2.796, 9.81], [4.295, 0.699, 9.811], [3.048, 6.274, 8.504], [6.016, 6.455, 10.191], [3.704, 4.766, 6.039], [3.866, 1.414, 7.549], [4.051, 0.429, 12.86], [1.481, 6.763, 11.832], [5.513, 8.206, 5.424], [7.469, 5.643, 12.227], [8.765, 9.824, 6.357], [5.03, 0.634, 8.366], [2.208, 0.648, 5.6], [2.825, 1.294, 10.253], [5.1, 9.96, 12.079], [5.686, 7.536, 9.027], [7.681, 10.455, 11.321], [8.701, 1.65, 9.794], [8.962, 6.721, 6.548], [5.021, 6.524, 12.647], [8.94, 5.704, 7.828], [10.147, 10.12, 5.512], [4.319, 5.36, 13.495], [7.987, 1.631, 8.343], [7.657, 6.452, 5.577], [0.04, 3.918, 8.985], [5.44, 9.821, 7.474], [5.764, 9.775, 5.867], [8.961, 4.293, 8.624], [4.899, 1.726, 13.275], [6.438, 9.452, 11.306], [1.661, 0.365, 9.747], [3.611, 1.467, 5.949], [2.461, 5.691, 5.436], [6.355, 6.676, 11.771], [8.666, 0.412, 7.546], [9.152, 0.429, 10.772], [1.766, 6.825, 7.682], [0.831, 9.613, 9.223], [6.324, 6.992, 7.621], [8.269, 4.396, 10.092], [6.034, 2.84, 13.281], [6.371, 1.542, 8.416], [6.106, 6.777, 6.016], [0.945, 5.16, 13.861], [8.414, 3.063, 7.694], [5.112, 5.533, 5.613], [1.371, 8.208, 9.893], [1.471, 6.856, 6.074], [6.084, 8.966, 9.755], [9.816, 9.776, 9.794], [4.819, 0.511, 5.272], [1.659, 0.515, 20.722], [8.879, 8.308, 6.953], [6.776, 3.132, 11.872], [3.632, 4.993, 7.659], [3.628, 3.132, 5.626], [4.698, 5.857, 17.599], [0.898, 4.216, 11.397], [1.622, 5.266, 12.367], [6.95, 8.131, 12.064], [1.202, 9.896, 6.019], [1.726, 8.403, 5.539], [8.008, 4.208, 11.685], [1.096, 9.805, 7.623], [4.09, 7.516, 8.702], [7.354, 10.024, 5.54], [9.14, 3.979, 12.817], [3.141, 4.757, 12.574], [1.406, 4.069, 9.866], [10.402, 6.494, 5.806], [4.154, 9.465, 23.987], [9.411, 9.46, 23.999], [5.301, 0.712, 24.421], [3.346, 9.561, 20.289], [1.576, 4.384, 20.76], [0.374, 2.46, 22.603], [1.007, 9.4, 14.996], [5.626, 5.964, 22.602], [5.297, 4.214, 24.416], [7.475, 7.72, 20.653], [4.15, 5.961, 23.987], [8.157, 2.46, 22.416], [4.566, 2.301, 17.588], [1.492, 0.712, 22.885], [6.929, 4.235, 20.847], [1.004, 0.064, 13.228], [9.452, 6.985, 14.643], [8.004, 5.808, 20.139], [0.377, 9.461, 22.604], [8.152, 5.963, 22.416], [0.824, 4.852, 16.615], [0.622, 2.634, 18.293], [3.088, 1.156, 16.496], [1.486, 7.71, 22.881], [4.104, 2.469, 20.601], [0.422, 4.479, 19.24], [7.199, 8.664, 15.883], [2.86, 0.716, 24.36], [0.53, 0.576, 19.159], [0.054, 7.706, 24.414], [3.304, 6.077, 20.411], [5.296, 7.712, 24.418], [7.393, 9.578, 18.473], [7.03, 0.656, 20.845], [8.115, 0.712, 24.378], [2.507, 9.706, 16.319], [4.151, 2.461, 23.989], [9.299, 1.058, 19.945], [2.9, 5.958, 22.398], [3.104, 10.299, 13.986], [1.488, 4.21, 22.882], [2.905, 9.472, 22.4], [7.172, 2.309, 14.322], [5.632, 9.465, 22.608], [7.708, 2.457, 20.152], [3.122, 2.238, 18.943], [2.857, 4.213, 24.356], [9.408, 2.457, 23.999], [0.372, 5.959, 22.599], [8.574, 0.572, 16.142], [8.111, 7.712, 24.373], [6.742, 4.212, 22.898], [0.054, 4.209, 24.417], [8.187, 2.578, 18.055], [2.904, 2.459, 22.398], [4.605, 10.008, 18.456], [2.858, 7.714, 24.35], [0.652, 0.504, 16.958], [8.236, 9.627, 20.32], [9.381, 9.859, 13.813], [9.406, 5.958, 23.998], [2.032, 7.577, 16.802], [8.11, 4.211, 24.372], [8.161, 9.469, 22.417], [0.78, 7.781, 18.821], [0.058, 0.709, 24.42], [4.384, 0.538, 20.938], [6.746, 0.713, 22.902], [5.944, 1.112, 16.647], [5.631, 2.462, 22.609], [6.741, 7.713, 22.899], [4.349, 8.92, 16.055], [1.384, 7.998, 11.265], [9.231, 3.998, 20.055], [6.93, 5.6, 18.432], [9.893, 8.281, 17.11], [1.304, 9.053, 12.088], [3.183, 3.743, 16.611], [2.773, 5.718, 16.671], [2.023, 9.516, 18.483], [4.346, 4.483, 20.438], [10.101, 9.227, 19.566], [1.687, 7.724, 20.639], [1.223, 2.369, 16.33], [10.201, 0.885, 11.89], [5.735, 2.354, 19.291], [4.295, 7.775, 20.23], [2.839, 1.047, 11.882], [1.31, 1.834, 14.495], [2.049, 5.904, 18.72], [9.385, 9.075, 15.494], [3.665, 6.005, 14.822], [5.366, 4.191, 13.867], [9.595, 5.009, 14.686], [9.771, 3.016, 15.618], [7.688, 2.366, 16.256], [5.897, 3.859, 17.07], [5.892, 5.105, 17.721], [9.895, 6.309, 19.232], [7.962, 4.781, 15.555], [5.916, 9.334, 17.217]]}, "run_times": ["melt and quench of 2 cells with the learned potential PET-MAD, 64 runs (173 atoms): 2,401 to 6,276 s each on 4 vCPUs (AMD EPYC, Intel Xeon).", "r²SCAN relaxation, 126 runs (173 atoms): 574 to 7,458 s each on 16 vCPUs (AMD EPYC, Intel Xeon).", "HSE06 single point, 4 runs (173 atoms): 693 to 2,666 s each on 16 vCPUs (AMD EPYC, Intel Xeon)."]}